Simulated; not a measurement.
{"formula": "AgAlGe2O6", "space_group": "C2/c", "property": "phonon spectrum", "method": {"name": "harmonic phonons by finite displacements in r²SCAN", "program": "The DFT code for the forces and phonopy 4.13 for the interpolation, with our own scripts for the force constants and sums", "known_error": "In our tests of r²SCAN on insulators without moments, the highest optical frequency at Γ, without any longitudinal shift, was typically 1.3% from the measured one (91 crystals) and the entropy at 298 K 1.2% (62), with nine in ten within about 6 and 4%, but one soft polar mode was 30% too low."}, "notes": ["The force constants are from frozen waves at 6 distinct wavevectors, on a superlattice that is at least 10 Å across.", "The LO–TO splitting is from Born charges and ε∞ found by perturbation theory with r²SCAN.", "The optical frequencies at Γ are without the shift of the longitudinal modes.", "The sums over the modes are given whether or not the crystal survives to each temperature, and leave out anharmonicity and thermal expansion.", "An instability between the calculated wavevectors could be missed, as could a weak one to a uniform strain.", "The Debye temperature is that of a Debye spectrum with the same mean frequency, and can lie far from the usual one, which rests on the sound waves.", "The dispersion's lines are in the reciprocal axes of the conventional cell, and run from Γ up to the wave that doubles the primitive cell. A point with * is interpolated, which is least sure for the lowest branches, and can make a real mode imaginary. At ζ = 0 the longitudinal modes have their shift for that direction.", "Wavevectors q are in the reciprocal axes of the conventional cell.", "The remaining notes are on the crystal's structure and ground state.", "r²SCAN puts Cu's and Ag's filled d levels too high, so such a compound's gap is typically 0.8 to 1.5 eV too narrow, and can close."], "structure": {"cell": {"a": 9.997, "b": 10.932, "c": 5.432, "beta": 112.04}, "sites": [["Ag", "4e", 0, 0.0978, 0.25], ["Al", "4e", 0, 0.7855, 0.25], ["Ge", "8f", 0.1907, 0.417, 0.1875], ["O", "8f", 0.0928, 0.2894, 0.045], ["O", "8f", 0.1233, 0.1125, 0.6932], ["O", "8f", 0.1537, 0.4577, 0.4688]], "relaxed_in": "r²SCAN", "starting_structure": "a calculated one from the Alexandria database"}, "values": {"has_imaginary_modes": false, "highest_frequency_cm-1": 1035, "optical_frequencies_at_gamma_cm-1": [38, 54, 62, 65, 72, 89, 91, 96, 110, 124, 150, 179, 182, 195, 199, 202, 206, 215, 216, 229, 231, 261, 263, 268, 268, 283, 294, 311, 317, 338, 361, 373, 414, 426, 433, 436, 470, 492, 496, 518, 519, 519, 577, 580, 587, 813, 825, 829, 836, 844, 860, 901, 928, 969, 976, 985, 990], "highest_longitudinal_frequency_at_gamma_cm-1": 1035, "frequencies_at_zone_boundary_cm-1": {"q = (1/2, 1/2, 1/2)": [34, 41, 45, 56, 74, 81, 92, 92, 99, 110, 118, 126, 146, 152, 157, 170, 181, 186, 201, 203, 211, 226, 237, 239, 247, 248, 269, 274, 277, 302, 311, 328, 350, 359, 368, 395, 423, 430, 469, 473, 482, 502, 514, 524, 535, 566, 602, 621, 814, 816, 836, 853, 886, 888, 892, 916, 963, 984, 995, 1001], "q = (1/2, 1/2, 0)": [38, 40, 51, 58, 64, 66, 68, 76, 99, 107, 114, 116, 127, 132, 152, 160, 172, 198, 204, 208, 208, 217, 238, 245, 254, 267, 277, 284, 287, 300, 314, 315, 349, 363, 386, 410, 428, 434, 435, 462, 509, 512, 514, 526, 531, 553, 581, 592, 814, 825, 829, 837, 868, 894, 906, 934, 972, 978, 987, 1015], "q = (1, 0, 0)": [40, 40, 59, 60, 63, 67, 90, 96, 97, 112, 120, 124, 129, 140, 142, 147, 165, 179, 197, 210, 212, 213, 233, 239, 244, 269, 279, 292, 293, 309, 310, 335, 344, 355, 382, 397, 429, 431, 450, 469, 505, 509, 511, 516, 550, 559, 568, 589, 814, 825, 829, 853, 856, 895, 920, 922, 960, 984, 995, 1016], "q = (0, 0, 1/2)": [41, 41, 49, 49, 80, 80, 90, 90, 98, 98, 145, 145, 148, 148, 168, 168, 193, 193, 204, 204, 212, 212, 218, 218, 244, 244, 263, 263, 311, 311, 314, 314, 351, 351, 374, 374, 425, 425, 478, 478, 499, 499, 523, 523, 547, 547, 607, 607, 815, 815, 841, 841, 892, 892, 902, 902, 973, 973, 1001, 1001], "q = (1, 0, 1/2)": [45, 45, 54, 54, 66, 66, 88, 88, 104, 104, 122, 122, 147, 147, 163, 163, 184, 184, 206, 206, 220, 220, 240, 240, 256, 256, 260, 260, 285, 285, 314, 314, 365, 365, 385, 385, 427, 427, 472, 472, 495, 495, 508, 508, 539, 539, 624, 624, 816, 816, 840, 840, 886, 886, 912, 912, 970, 970, 997, 997]}, "dispersion_cm-1": {"(ζ, 0, 0)": {"ζ = 0": [0, 0, 0, 38, 61, 62, 65, 72, 89, 91, 96, 114, 124, 150, 179, 182, 195, 199, 203, 206, 215, 216, 229, 236, 263, 267, 268, 283, 293, 294, 311, 317, 338, 373, 393, 414, 426, 436, 438, 470, 492, 496, 519, 519, 531, 577, 580, 587, 813, 825, 829, 836, 860, 901, 918, 928, 969, 976, 985, 1015], "ζ = 1/2*": [37, 41, 52, 58, 66, 71, 82, 83, 89, 103, 113, 120, 121, 130, 135, 174, 180, 189, 198, 208, 212, 223, 232, 251, 253, 268, 275, 289, 291, 295, 314, 319, 344, 363, 396, 401, 429, 432, 441, 468, 500, 506, 516, 529, 533, 553, 580, 592, 814, 825, 829, 841, 859, 898, 919, 927, 965, 981, 988, 1014], "ζ = 1": [40, 40, 59, 60, 63, 67, 90, 96, 97, 112, 120, 124, 129, 140, 142, 147, 165, 179, 197, 210, 212, 213, 233, 239, 244, 269, 279, 292, 293, 309, 310, 335, 344, 355, 382, 397, 429, 431, 450, 469, 505, 509, 511, 516, 550, 559, 568, 589, 814, 825, 829, 853, 856, 895, 920, 922, 960, 984, 995, 1016]}, "(0, ζ, 0)": {"ζ = 0": [0, 0, 0, 38, 54, 62, 65, 82, 89, 91, 96, 110, 124, 150, 179, 182, 195, 199, 202, 206, 215, 216, 231, 231, 261, 268, 268, 274, 283, 294, 311, 338, 341, 361, 382, 414, 426, 433, 440, 470, 496, 510, 518, 519, 529, 577, 580, 587, 813, 825, 829, 844, 860, 883, 901, 936, 969, 985, 990, 1017], "ζ = 1/2*": [25, 35, 43, 57, 63, 68, 75, 77, 93, 100, 104, 111, 136, 139, 165, 175, 175, 182, 199, 213, 215, 226, 228, 234, 247, 265, 276, 278, 295, 303, 307, 337, 340, 369, 372, 410, 427, 430, 446, 468, 500, 514, 515, 518, 534, 572, 572, 589, 813, 825, 829, 850, 856, 897, 898, 933, 965, 983, 994, 1016], "ζ = 1": [40, 40, 59, 60, 63, 67, 90, 96, 97, 112, 120, 124, 129, 140, 142, 147, 165, 179, 197, 210, 212, 213, 233, 239, 244, 269, 279, 292, 293, 309, 310, 335, 344, 355, 382, 397, 429, 431, 450, 469, 505, 509, 511, 516, 550, 559, 568, 589, 814, 825, 829, 853, 856, 895, 920, 922, 960, 984, 995, 1016]}, "(0, 0, ζ)": {"ζ = 0": [0, 0, 0, 38, 54, 62, 65, 72, 89, 91, 96, 110, 124, 150, 179, 182, 195, 199, 203, 206, 215, 216, 229, 232, 263, 266, 268, 283, 292, 294, 311, 317, 338, 362, 373, 414, 426, 436, 450, 470, 492, 496, 519, 519, 537, 577, 587, 598, 813, 829, 836, 837, 860, 891, 901, 928, 969, 976, 985, 1030], "ζ = 1/4*": [27, 34, 48, 52, 59, 69, 90, 91, 97, 105, 115, 116, 130, 142, 166, 177, 186, 187, 195, 203, 208, 218, 227, 243, 252, 272, 272, 278, 291, 299, 309, 320, 332, 366, 371, 403, 424, 428, 458, 482, 485, 501, 521, 530, 532, 567, 596, 603, 813, 823, 838, 843, 870, 891, 898, 923, 971, 973, 988, 1020], "ζ = 1/2": [41, 41, 49, 49, 80, 80, 90, 90, 98, 98, 145, 145, 148, 148, 168, 168, 193, 193, 204, 204, 212, 212, 218, 218, 244, 244, 263, 263, 311, 311, 314, 314, 351, 351, 374, 374, 425, 425, 478, 478, 499, 499, 523, 523, 547, 547, 607, 607, 815, 815, 841, 841, 892, 892, 902, 902, 973, 973, 1001, 1001]}}, "density_of_states": {"bin_width_cm-1": 100, "percent_of_modes": [15, 17, 18, 10, 9, 10, 2, 0, 11, 8, 1]}, "mean_frequency_cm-1": 399, "mean_frequency_by_element_cm-1": {"Ag": 83, "Al": 474, "Ge": 300, "O": 472}, "debye_temperature_of_the_mean_frequency_K": 766, "widest_gap_cm-1": 186, "branch_groups": [{"branches": 48, "range_cm-1": [0, 626], "kinetic_energy_percent": {"O": 53, "Ge": 23, "Ag": 12, "Al": 11}}, {"branches": 8, "range_cm-1": [812, 936], "kinetic_energy_percent": {"O": 87}}, {"branches": 4, "range_cm-1": [960, 1035], "kinetic_energy_percent": {"O": 88}}], "zero_point_energy_meV_per_atom": 74.2, "vibrational_free_energy_meV_per_atom": {"50 K": 74, "100 K": 71, "200 K": 60, "298 K": 41, "600 K": -50, "1000 K": -225}, "vibrational_entropy_J_per_K_mol_atoms": {"50 K": 2.6, "100 K": 6.9, "200 K": 14.9, "298 K": 21.4, "600 K": 35.8, "1000 K": 47.7}, "isochoric_heat_capacity_J_per_K_mol_atoms": {"50 K": 4.1, "100 K": 8.6, "200 K": 14.6, "298 K": 18.0, "600 K": 22.5, "1000 K": 23.9}, "isochoric_specific_heat_at_298_K_J_per_g_K": 0.48, "mean_on_site_force_constant_N_per_m": {"Ag": 74, "Al": 443, "Ge": 594, "O": 297}, "rms_displacement_along_one_axis_at_298_K_Å": {"Ag": 0.154, "Al": 0.091, "Ge": 0.086, "O": 0.116}, "rms_displacement_along_one_axis_at_0_K_Å": {"Ag": 0.052, "Al": 0.046, "Ge": 0.037, "O": 0.062}, "rms_displacement_by_axis_at_298_K_Å": {"Ag": {"a": 0.194, "b": 0.153, "c": 0.122}, "Al": {"a": 0.085, "b": 0.093, "c": 0.099}, "Ge": {"a": 0.084, "b": 0.093, "c": 0.084}, "O": {"a": 0.115, "b": 0.122, "c": 0.113}}}, "ground_state": {"method": "r²SCAN", "program": "dft", "energy_above_hull_meV_per_atom": 75, "magnetic_order": "none"}, "notes_on_the_results": {"notes": ["The zone's boundary is listed only where a wave doubles the cell. The softest mode there has 61% of its kinetic energy on Ag, 18% on Ge and 16% on O. Ag moves furthest."]}, "run_times": {"this_property": ["r²SCAN single point (20 atoms, 96 k-points): 30 s on 4 vCPUs (AMD EPYC).", "r²SCAN single point, 140 runs: from 13 s (20 atoms, 96 k-points) to 42 s (40 atoms, 48 k-points) on 16 vCPUs, summing to 64 min.", "r²SCAN DFPT permittivity and Born charges with their ground state (20 atoms, 60 k-points, further k-points of its own for the field's response): 46 s on 16 vCPUs (AMD EPYC).", "phonopy, phonon spectrum and thermal properties from given force constants (20 atoms): 12 s on 4 vCPUs (Intel Xeon).", "phonopy, phonon density of states from given force constants (20 atoms): 4 s on 4 vCPUs (Intel Xeon).", "phonopy, phonon dispersion from given force constants (20 atoms): 1 s on 4 vCPUs (Intel Xeon).", "Together these used 17 vCPU-hours."]}}